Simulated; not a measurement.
{"formula": "Sr3Si2As4", "space_group": "C2/c", "property": "refractive index and optical absorption", "method": {"name": "r²SCAN+rVV10 by independent particles, moved to HSE06's gap, without excitons, local fields, phonons or spin–orbit coupling", "program": "dft", "known_error": "In our tests on 54 crystals with direct gaps over 1.2 eV, it missed the refractive index measured below the gap by 3% on average, while Abbe numbers were about a quarter too high, and absorption near the edge was often only half the measured."}, "notes": ["The onsets share the error of HSE06's gap. In our tests on 150 semiconductors to which it gave 1 to 4 eV, HSE06 missed the measured gap by 0.3 eV on average, and was up to about 1 eV too narrow in ionic ones.", "The remaining notes are on the crystal's structure and ground state.", "The gap in r²SCAN+rVV10 is typically 20 to 30% too narrow, by our tests."], "caution": "Some of these results are doubtful; see the notes after them.", "values": {"refractive_index_at_long_wavelengths": 2.93, "electronic_permittivity": 8.59, "refractive_index_at_589_nm": 3.6, "refractive_index_at_589_nm_by_polarisation": {"nearly perpendicular to the bc plane": 3.42, "at 3° from c": 3.6, "along b": 3.8}, "birefringence_at_long_wavelengths": 0.227, "birefringence_at_589_nm": 0.383, "abbe_number": null, "onset_of_direct_absorption_at_1_per_μm_eV": 1.89, "onset_above_band_gap_eV": 0.39, "onset_of_direct_absorption_at_10_per_μm_eV": 2.27, "direct_absorption_at_589_nm_per_μm": 6.6, "efficiency_of_an_ideal_solar_cell_0.5_μm_thick_by_direct_absorption_percent": 19.0}, "structure": {"cell": {"a": 9.197, "b": 16.824, "c": 7.373, "beta": 122.49}, "sites": [["Sr", "4e", 0, 0.0582, 0.25], ["Sr", "4e", 0, 0.5655, 0.25], ["Sr", "4e", 0, 0.8136, 0.25], ["Si", "8f", 0.1514, 0.3209, 0.3441], ["As", "8f", 0.245, 0.4334, 0.2523], ["As", "8f", 0.2467, 0.1968, 0.2816]], "relaxed_in": "r²SCAN+rVV10", "starting_structure": "a measured one from the Crystallography Open Database"}, "ground_state": {"method": "r²SCAN+rVV10", "program": "dft", "energy_above_hull_meV_per_atom": 0, "magnetic_order": "none"}, "notes_on_the_results": {"notes": ["Every transition is moved up by 0.32 eV, which makes the least direct gap 1.49 eV, as in HSE06. That is also its band gap.", "The transition across r²SCAN+rVV10's least direct gap, at Γ, is forbidden or nearly so: its Kane energy 2|p|²/m is under 0.01 eV. The first transition at that point whose mean Kane energy is 1 eV or more lies 0.80 eV higher.", "Direct absorption that is under 1 per μm, but can still matter in a thick piece, begins at the least direct gap of 1.49 eV.", "Some polarisation reaches 1 per μm at 1.86 eV, and at 2.00 eV all of them do, a spread of 0.14 eV. The first polarisation lies along b and the last at 51° from c, 90° apart.", "Up to 8 eV, the mean ε₂, smoothed, has a peak of 12 at 4.6 eV.", "Light of 589 nm lies above the direct gap, so the index there is the real part of a complex one, which we haven't tested and which can change fast with the wavelength. The mean index rises by 0.1437 from 656 to 486 nm, for an Abbe number of 18.1, which doesn't count, since the crystal absorbs at or near those wavelengths.", "Sunlight (AM1.5G) offers 29.2 mA/cm² above the band gap of 1.49 eV, of which a film 500 nm thick on a mirror, with no reflection at its front, absorbs 17.5. With only the radiative loss of a perfect absorber with that gap, a film's efficiency would be 19.0%."]}, "run_times": {"this_property": ["HSE06 single point with band energies (18 atoms, 36 k-points, bands at 6 k-points): 47 s on 32 vCPUs (AMD EPYC).", "r²SCAN+rVV10 single point with independent-particle optics, 2 runs (18 atoms, 36 k-points): 49 s (1 k-point for the optics, 58 empty bands) and 25 min (117 empty bands) on 4 vCPUs (AMD EPYC).", "Together these used 2.1 vCPU-hours."]}}